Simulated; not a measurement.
{"material": "amorphous Ge₀.₆Si₀.₄O₂ on InGaP₂", "family": "amorphous insulators on silicon, germanium and other cubic channels", "design": {"channel": "InGaP2", "host": "Ge", "guest": "Si", "share": 0.4, "nitrogen": 0}, "what": "one periodic stack of amorphous Ge₀.₆Si₀.₄O₂ and InGaP₂(001), with two interfaces", "formula": "Ga24In24Ge30O112P40Si20", "method": "A stack is periodic, with two abrupt interfaces on InGaP₂(001), and has no native oxide, interlayer, hydrogen or fixed charge. Both of the channel's faces end in Ga and In. The insulator has just enough extra anions to take the electrons of the faces' cut bonds. The channel is an unstrained, ordered cell of eight atoms, and not a random alloy. The insulator was melted and quenched between the faces by the learned potential PET-MAD, with every mass set to 25 u, under restraints that keep the channel whole, its back bonds free of anions, the anions apart and the film unpolarised. Then r²SCAN relaxed it for up to about eight steps at one k-point, with the channel's inner planes held, and lined up the two sides by the potentials at their atoms. The insulator's edges are medians over 6 cells of the glass alone, which PET-MAD quenched and r²SCAN relaxed. They are from PBE0 with 1/ε∞ of exact exchange, in one snapshot of PET-MAD's zero-point and 300 K vibrations. The channel's edges are HSE06's at r²SCAN's lattice, with the valence edge raised as spin–orbit coupling raises r²SCAN's. The code is our DFT code, but for the channel's lattice and spin–orbit shift and the glass's ε∞, which are VASP's.", "check_against_measurements": {"summary": "This method failed its check, against internal photoemission from one group on 12 channels and photoemission from seven groups on silicon. Between channels, a change in the insulator's conduction edge over the channel's valence edge was 0.68 eV off (root mean square), where 0.5 was allowed and predicting no change gives 0.70. A change of insulator was 0.69 eV off for electrons, against 0.64, and 0.87 for holes, against 0.92. Without silica, both were about twice as far off as predicting no change. Against internal photoemission, the conduction edges of insulators other than silica lay 0.5 eV too low on silicon, on average, and 0.5 eV too high on germanium. Barriers for holes were 0.7 eV too high on average, and Al₂O₃'s and HfO₂'s on silicon 0.9 to 2.3 eV too high. Nine of the alloy channels weren't compared, SiGe among them. The channel's gap, which the barrier for electrons subtracts, is unchecked, as are the density, the permittivity and the bonds.", "properties": {}}, "caveats": ["The potential feels no long-range field, and it sets where the ions near the interface end up, and so the interface's dipole. Melting eight pairs again in r²SCAN moved their mean barriers by up to 0.7 eV, and the standard errors leave that out.", "A stack has a gap if r²SCAN gives it over 0.3 eV at its one k-point. The others are averaged in, and the mean is unsound if they are the majority.", "By our own rule, a cell is partly crystallised if its cations' strongest Bragg peak is over half a perfect crystal's. Glassy ones have 0.15 to 0.4 of it, and some lie between.", "The hybrid's gaps of these glasses can miss those of real films by about 2 eV either way. Silica's is 9.9 eV against a measured 8.9 (Afanas'ev and Stesmans, 2000)."], "this_stack": {"electron_barrier_ev": 1.04, "hole_barrier_ev": 5.02, "r2scan_gap_at_one_k_point_ev": 1.126}, "mean_of_all_stacks": {"electron_barrier_ev": 2.115, "hole_barrier_ev": 3.945, "percent_with_a_gap": 50.0}, "partly_crystallised": false, "strongest_bragg_peak_of_the_cations": 0.138, "mean_atom_of_the_channel_faces": {"bonds_to_insulator_anions": 2.062, "bonds_to_insulator_cations": 0.062, "bonds_along_the_face": 0.0, "share_with_under_four_bonds": 0.125}, "largest_force_left_ev_angstrom": 0.173, "quench_ps": 13.8, "structure_from_learned_potential": {"lattice_angstrom": [[11.355, 0.0, 0.0], [0.0, 11.355, 0.0], [0.0, 0.0, 35.224]], "sites_fractional": [["Ga", 0.03, 0.0131, 0.3968], ["In", 0.2893, 0.3151, 0.4077], ["Ga", 0.0302, 0.5033, 0.4], ["In", 0.2382, 0.7265, 0.4048], ["Ga", 0.5074, 0.0157, 0.4083], ["In", 0.7486, 0.2318, 0.412], ["Ga", 0.5075, 0.5056, 0.4007], ["In", 0.7319, 0.7258, 0.3973], ["P", 0.1252, 0.3708, 0.3597], ["P", 0.3937, 0.143, 0.368], ["P", 0.127, 0.8682, 0.3615], ["P", 0.3955, 0.6329, 0.3614], ["P", 0.6308, 0.3708, 0.3665], ["P", 0.8943, 0.1372, 0.3638], ["P", 0.6128, 0.8814, 0.365], ["P", 0.8961, 0.627, 0.3634], ["Ga", 0.0047, 0.2541, 0.3215], ["In", 0.2615, 0.0098, 0.3257], ["Ga", 0.0044, 0.7551, 0.3218], ["In", 0.256, 0.5063, 0.3226], ["Ga", 0.5062, 0.2529, 0.3242], ["In", 0.7565, 0.0062, 0.3244], ["Ga", 0.5027, 0.7548, 0.3217], ["In", 0.755, 0.4997, 0.3233], ["P", 0.1144, 0.125, 0.2821], ["P", 0.3856, 0.375, 0.2821], ["P", 0.1144, 0.625, 0.2821], ["P", 0.3856, 0.875, 0.2821], ["P", 0.6144, 0.125, 0.2821], ["P", 0.8856, 0.375, 0.2821], ["P", 0.6144, 0.625, 0.2821], ["P", 0.8856, 0.875, 0.2821], ["Ga", 0.0, 0.0, 0.2418], ["In", 0.25, 0.25, 0.2418], ["Ga", 0.0, 0.5, 0.2418], ["In", 0.25, 0.75, 0.2418], ["Ga", 0.5, 0.0, 0.2418], ["In", 0.75, 0.25, 0.2418], ["Ga", 0.5, 0.5, 0.2418], ["In", 0.75, 0.75, 0.2418], ["P", 0.1144, 0.375, 0.2015], ["P", 0.3856, 0.125, 0.2015], ["P", 0.1144, 0.875, 0.2015], ["P", 0.3856, 0.625, 0.2015], ["P", 0.6144, 0.375, 0.2015], ["P", 0.8856, 0.125, 0.2015], ["P", 0.6144, 0.875, 0.2015], ["P", 0.8856, 0.625, 0.2015], ["Ga", 0.0, 0.25, 0.1612], ["In", 0.25, 0.0, 0.1612], ["Ga", 0.0, 0.75, 0.1612], ["In", 0.25, 0.5, 0.1612], ["Ga", 0.5, 0.25, 0.1612], ["In", 0.75, 0.0, 0.1612], ["Ga", 0.5, 0.75, 0.1612], ["In", 0.75, 0.5, 0.1612], ["P", 0.1144, 0.125, 0.1209], ["P", 0.3856, 0.375, 0.1209], ["P", 0.1144, 0.625, 0.1209], ["P", 0.3856, 0.875, 0.1209], ["P", 0.6144, 0.125, 0.1209], ["P", 0.8856, 0.375, 0.1209], ["P", 0.6144, 0.625, 0.1209], ["P", 0.8856, 0.875, 0.1209], ["Ga", 0.003, 0.0012, 0.0794], ["In", 0.2446, 0.2516, 0.0805], ["Ga", 0.0, 0.4995, 0.0829], ["In", 0.2561, 0.7434, 0.083], ["Ga", 0.5017, 0.0002, 0.0803], ["In", 0.7588, 0.2435, 0.0766], ["Ga", 0.5077, 0.4949, 0.081], ["In", 0.7415, 0.7571, 0.0816], ["P", 0.1259, 0.3974, 0.0424], ["P", 0.3638, 0.1041, 0.0425], ["P", 0.1217, 0.8653, 0.043], ["P", 0.4024, 0.6343, 0.0445], ["P", 0.6164, 0.3701, 0.0378], ["P", 0.9042, 0.1234, 0.0324], ["P", 0.6174, 0.8812, 0.0382], ["P", 0.8692, 0.6139, 0.047], ["Ga", 0.0177, 0.2888, 0.9992], ["In", 0.2641, 0.9534, 0.9945], ["Ga", 0.9952, 0.7317, 0.0136], ["In", 0.2951, 0.4979, 0.0022], ["Ga", 0.4654, 0.247, 0.0096], ["In", 0.7845, 0.9571, 0.9965], ["Ga", 0.5081, 0.7416, 0.9934], ["In", 0.7295, 0.5266, 0.9978], ["Ge", 0.9319, 0.0799, 0.8916], ["Ge", 0.0974, 0.6701, 0.7667], ["Si", 0.9838, 0.8372, 0.7091], ["Si", 0.4243, 0.2018, 0.7361], ["Ge", 0.6519, 0.8456, 0.8936], ["O", 0.2358, 0.6916, 0.7871], ["O", 0.2065, 0.9437, 0.7866], ["O", 0.1197, 0.1447, 0.748], ["O", 0.991, 0.7296, 0.7979], ["Ge", 0.8546, 0.7845, 0.7842], ["O", 0.3268, 0.0954, 0.5688], ["O", 0.9365, 0.9318, 0.9025], ["O", 0.3032, 0.1243, 0.4904], ["O", 0.4041, 0.9589, 0.4421], ["Ge", 0.2223, 0.097, 0.7816], ["O", 0.6494, 0.6777, 0.9814], ["O", 0.7676, 0.6671, 0.6644], ["O", 0.5166, 0.9655, 0.5868], ["Ge", 0.9206, 0.661, 0.6539], ["Ge", 0.5015, 0.0005, 0.9371], ["O", 0.9207, 0.8378, 0.9771], ["O", 0.3884, 0.6813, 0.5546], ["Ge", 0.5968, 0.6687, 0.4772], ["O", 0.6789, 0.3832, 0.5436], ["O", 0.6739, 0.321, 0.7711], ["Si", 0.3771, 0.9877, 0.5924], ["O", 0.4134, 0.9353, 0.7006], ["Si", 0.1856, 0.4246, 0.5348], ["O", 0.5906, 0.533, 0.7799], ["Ge", 0.3373, 0.1962, 0.5325], ["O", 0.427, 0.3381, 0.7524], ["O", 0.8536, 0.4863, 0.5067], ["Ge", 0.5147, 0.4375, 0.8742], ["O", 0.7087, 0.8485, 0.5632], ["O", 0.927, 0.3591, 0.7116], ["O", 0.4028, 0.5398, 0.8795], ["O", 0.1973, 0.0125, 0.691], ["O", 0.7699, 0.2228, 0.4698], ["O", 0.6734, 0.9308, 0.8538], ["O", 0.807, 0.248, 0.6436], ["Si", 0.5054, 0.8673, 0.7274], ["Si", 0.2975, 0.7895, 0.5466], ["Si", 0.6915, 0.1876, 0.6225], ["Ge", 0.1287, 0.2522, 0.8554], ["O", 0.0404, 0.4612, 0.9159], ["O", 0.6425, 0.92, 0.9385], ["Si", 0.3978, 0.8487, 0.4704], ["O", 0.0523, 0.8723, 0.4916], ["Ge", 0.1688, 0.1495, 0.465], ["O", 0.0771, 0.4312, 0.5059], ["O", 0.0571, 0.6115, 0.9835], ["Si", 0.557, 0.3475, 0.5645], ["O", 0.9197, 0.9648, 0.4314], ["O", 0.4386, 0.8268, 0.7658], ["O", 0.3572, 0.026, 0.6362], ["Ge", 0.683, 0.0418, 0.6951], ["O", 0.1375, 0.4789, 0.5754], ["Si", 0.3335, 0.0367, 0.6799], ["O", 0.0302, 0.7194, 0.9154], ["Ge", 0.938, 0.2863, 0.6667], ["O", 0.0686, 0.1378, 0.8821], ["O", 0.2217, 0.2905, 0.5436], ["Ge", 0.7821, 0.7356, 0.5393], ["O", 0.5995, 0.2828, 0.6044], ["O", 0.016, 0.6418, 0.487], ["O", 0.7401, 0.7085, 0.4916], ["O", 0.8398, 0.3323, 0.8883], ["Ge", 0.9023, 0.4209, 0.8526], ["O", 0.8066, 0.4345, 0.8143], ["O", 0.3745, 0.3491, 0.9863], ["O", 0.9444, 0.4603, 0.4414], ["O", 0.1588, 0.0644, 0.4236], ["O", 0.8837, 0.3554, 0.9762], ["O", 0.3615, 0.1701, 0.6964], ["O", 0.5597, 0.1628, 0.7307], ["Si", 0.9474, 0.4941, 0.7249], ["Ge", 0.021, 0.859, 0.9367], ["O", 0.4121, 0.6308, 0.9636], ["Si", 0.7578, 0.0097, 0.8275], ["O", 0.5233, 0.5672, 0.5051], ["O", 0.3911, 0.9595, 0.9036], ["O", 0.5176, 0.7723, 0.8892], ["Ge", 0.7446, 0.5412, 0.7848], ["O", 0.3478, 0.8749, 0.5133], ["Ge", 0.9941, 0.5893, 0.9389], ["O", 0.3003, 0.8695, 0.5849], ["O", 0.8394, 0.9258, 0.8007], ["O", 0.3687, 0.1175, 0.7687], ["O", 0.155, 0.578, 0.4177], ["O", 0.8937, 0.567, 0.869], ["O", 0.7286, 0.0898, 0.5908], ["Si", 0.7898, 0.4711, 0.5467], ["O", 0.7822, 0.1229, 0.7249], ["O", 0.2933, 0.7407, 0.9034], ["O", 0.3223, 0.7413, 0.4547], ["O", 0.0297, 0.3546, 0.8357], ["O", 0.677, 0.0957, 0.8019], ["O", 0.6224, 0.1209, 0.658], ["O", 0.9822, 0.5741, 0.6891], ["O", 0.8237, 0.5435, 0.7427], ["Ge", 0.3087, 0.8288, 0.7926], ["O", 0.0274, 0.3753, 0.639], ["O", 0.8522, 0.7938, 0.7311], ["O", 0.4987, 0.1495, 0.9636], ["O", 0.0213, 0.1632, 0.678], ["Ge", 0.9608, 0.9883, 0.4783], ["O", 0.3557, 0.8438, 0.8389], ["O", 0.9687, 0.8044, 0.6651], ["O", 0.166, 0.7384, 0.5386], ["O", 0.1461, 0.9325, 0.9501], ["O", 0.3027, 0.4951, 0.5221], ["Si", 0.0436, 0.7508, 0.5149], ["O", 0.6405, 0.0727, 0.4345], ["Si", 0.9764, 0.5037, 0.4834], ["O", 0.477, 0.2618, 0.5381], ["O", 0.5009, 0.3659, 0.8307], ["O", 0.2142, 0.3288, 0.8888], ["Ge", 0.709, 0.0863, 0.481], ["O", 0.0907, 0.7642, 0.7276], ["O", 0.7471, 0.6899, 0.8009], ["Ge", 0.3467, 0.6061, 0.9202], ["Ge", 0.647, 0.9897, 0.562], ["Ge", 0.5386, 0.3886, 0.783], ["Ge", 0.006, 0.4643, 0.599], ["O", 0.6479, 0.5113, 0.8848], ["Ge", 0.828, 0.2871, 0.9356], ["Si", 0.5623, 0.2236, 0.9268], ["O", 0.8424, 0.0956, 0.8522], ["O", 0.041, 0.1138, 0.4914], ["O", 0.6099, 0.0565, 0.5185], ["O", 0.1252, 0.2927, 0.9592], ["Si", 0.1596, 0.3864, 0.927], ["O", 0.5365, 0.8082, 0.4762], ["O", 0.8758, 0.1394, 0.9344], ["O", 0.9322, 0.7618, 0.5443], ["O", 0.4357, 0.9016, 0.9749], ["O", 0.7467, 0.9186, 0.6716], ["O", 0.7495, 0.6017, 0.5624], ["Si", 0.4227, 0.5532, 0.5381], ["O", 0.0537, 0.5244, 0.7562], ["O", 0.8811, 0.4102, 0.5768], ["O", 0.8346, 0.5632, 0.9424], ["O", 0.8207, 0.9919, 0.4999], ["O", 0.6778, 0.2843, 0.9458], ["O", 0.1809, 0.2952, 0.4528], ["O", 0.2452, 0.4986, 0.9405], ["O", 0.6203, 0.9526, 0.7331], ["O", 0.618, 0.6128, 0.4303], ["O", 0.4809, 0.4683, 0.5709], ["Si", 0.3861, 0.8315, 0.883], ["Ge", 0.7198, 0.7826, 0.6924], ["Si", 0.0831, 0.0787, 0.7083], ["O", 0.4201, 0.4145, 0.43], ["O", 0.7648, 0.7463, 0.8966], ["Ge", 0.6851, 0.1734, 0.7599], ["O", 0.5778, 0.7517, 0.7091], ["O", 0.5732, 0.1057, 0.9022], ["O", 0.9703, 0.6118, 0.6115], ["Ge", 0.7688, 0.5953, 0.897], ["O", 0.4885, 0.3293, 0.908], ["O", 0.9913, 0.9733, 0.7188], ["O", 0.2161, 0.1877, 0.8215]]}, "structure_after_r2scan": {"lattice_angstrom": [[11.355, 0.0, 0.0], [0.0, 11.355, 0.0], [0.0, 0.0, 35.224]], "sites_fractional": [["Ga", 0.0158, 0.0037, 0.3937], ["In", 0.2499, 0.385, 0.4158], ["Ga", 0.0097, 0.5064, 0.3965], ["In", 0.2319, 0.7157, 0.4027], ["Ga", 0.4842, 0.0177, 0.4059], ["In", 0.7332, 0.2265, 0.4108], ["Ga", 0.5042, 0.5064, 0.3995], ["In", 0.7296, 0.7394, 0.4002], ["P", 0.1104, 0.3699, 0.3588], ["P", 0.3772, 0.153, 0.3692], ["P", 0.1246, 0.8633, 0.3605], ["P", 0.3901, 0.629, 0.3597], ["P", 0.6237, 0.3689, 0.3662], ["P", 0.8836, 0.1343, 0.3634], ["P", 0.6017, 0.8812, 0.365], ["P", 0.8863, 0.6362, 0.3627], ["Ga", 0.9974, 0.247, 0.3209], ["In", 0.262, 0.0117, 0.3269], ["Ga", 0.0029, 0.754, 0.3207], ["In", 0.2496, 0.4993, 0.3218], ["Ga", 0.4977, 0.2466, 0.3251], ["In", 0.749, 0.0007, 0.3244], ["Ga", 0.5008, 0.7534, 0.3213], ["In", 0.7516, 0.498, 0.3238], ["P", 0.1144, 0.125, 0.2821], ["P", 0.3856, 0.375, 0.2821], ["P", 0.1144, 0.625, 0.2821], ["P", 0.3856, 0.875, 0.2821], ["P", 0.6144, 0.125, 0.2821], ["P", 0.8856, 0.375, 0.2821], ["P", 0.6144, 0.625, 0.2821], ["P", 0.8856, 0.875, 0.2821], ["Ga", 0.0, 0.0, 0.2418], ["In", 0.25, 0.25, 0.2418], ["Ga", 0.0, 0.5, 0.2418], ["In", 0.25, 0.75, 0.2418], ["Ga", 0.5, 0.0, 0.2418], ["In", 0.75, 0.25, 0.2418], ["Ga", 0.5, 0.5, 0.2418], ["In", 0.75, 0.75, 0.2418], ["P", 0.1144, 0.375, 0.2015], ["P", 0.3856, 0.125, 0.2015], ["P", 0.1144, 0.875, 0.2015], ["P", 0.3856, 0.625, 0.2015], ["P", 0.6144, 0.375, 0.2015], ["P", 0.8856, 0.125, 0.2015], ["P", 0.6144, 0.875, 0.2015], ["P", 0.8856, 0.625, 0.2015], ["Ga", 0.0, 0.25, 0.1612], ["In", 0.25, 0.0, 0.1612], ["Ga", 0.0, 0.75, 0.1612], ["In", 0.25, 0.5, 0.1612], ["Ga", 0.5, 0.25, 0.1612], ["In", 0.75, 0.0, 0.1612], ["Ga", 0.5, 0.75, 0.1612], ["In", 0.75, 0.5, 0.1612], ["P", 0.1144, 0.125, 0.1209], ["P", 0.3856, 0.375, 0.1209], ["P", 0.1144, 0.625, 0.1209], ["P", 0.3856, 0.875, 0.1209], ["P", 0.6144, 0.125, 0.1209], ["P", 0.8856, 0.375, 0.1209], ["P", 0.6144, 0.625, 0.1209], ["P", 0.8856, 0.875, 0.1209], ["Ga", 0.0035, 0.9999, 0.0806], ["In", 0.241, 0.2548, 0.0801], ["Ga", 0.9963, 0.5016, 0.0822], ["In", 0.2566, 0.7433, 0.0824], ["Ga", 0.4994, 0.9999, 0.0791], ["In", 0.755, 0.2473, 0.0776], ["Ga", 0.5043, 0.4964, 0.0806], ["In", 0.7372, 0.7617, 0.0814], ["P", 0.118, 0.3978, 0.0396], ["P", 0.3549, 0.1023, 0.0412], ["P", 0.1134, 0.8604, 0.0427], ["P", 0.3986, 0.6323, 0.0417], ["P", 0.6082, 0.3663, 0.0374], ["P", 0.9064, 0.1272, 0.0345], ["P", 0.6117, 0.8784, 0.034], ["P", 0.8573, 0.6119, 0.0457], ["Ga", 0.0062, 0.2854, 0.997], ["In", 0.2459, 0.9519, 0.9933], ["Ga", 0.9845, 0.7292, 0.0128], ["In", 0.2837, 0.4984, 0.9988], ["Ga", 0.4511, 0.248, 0.008], ["In", 0.7882, 0.9694, 0.0001], ["Ga", 0.4894, 0.7384, 0.9878], ["In", 0.7063, 0.5312, 0.9983], ["Ge", 0.8925, 0.0678, 0.8937], ["Ge", 0.0637, 0.6667, 0.7619], ["Si", 0.9444, 0.8309, 0.7044], ["Si", 0.3807, 0.2039, 0.7378], ["Ge", 0.6127, 0.8338, 0.8862], ["O", 0.2026, 0.69, 0.7813], ["O", 0.1688, 0.9372, 0.775], ["O", 0.073, 0.1418, 0.7436], ["O", 0.9567, 0.7249, 0.7927], ["Ge", 0.8203, 0.782, 0.7806], ["O", 0.2952, 0.0954, 0.5665], ["O", 0.9222, 0.9213, 0.9001], ["O", 0.2762, 0.123, 0.4874], ["O", 0.3786, 0.9483, 0.4373], ["Ge", 0.1676, 0.0913, 0.7792], ["O", 0.6159, 0.6568, 0.9693], ["O", 0.726, 0.6647, 0.6596], ["O", 0.4865, 0.968, 0.5849], ["Ge", 0.8793, 0.655, 0.6501], ["Ge", 0.4735, 0.9904, 0.9339], ["O", 0.9093, 0.8379, 0.9768], ["O", 0.3611, 0.682, 0.5514], ["Ge", 0.5717, 0.67, 0.4753], ["O", 0.6474, 0.3821, 0.5402], ["O", 0.64, 0.3229, 0.7642], ["Si", 0.3472, 0.99, 0.5909], ["O", 0.374, 0.935, 0.6991], ["Si", 0.1557, 0.4248, 0.5329], ["O", 0.5591, 0.5336, 0.7758], ["Ge", 0.3066, 0.1945, 0.5297], ["O", 0.3935, 0.3429, 0.7505], ["O", 0.8216, 0.4887, 0.5027], ["Ge", 0.4898, 0.4296, 0.8736], ["O", 0.6819, 0.8485, 0.5619], ["O", 0.8945, 0.3537, 0.7092], ["O", 0.3806, 0.535, 0.8761], ["O", 0.1592, 0.0141, 0.6862], ["O", 0.7515, 0.2174, 0.4688], ["O", 0.6424, 0.9214, 0.8471], ["O", 0.7673, 0.2534, 0.6416], ["Si", 0.4683, 0.8648, 0.7245], ["Si", 0.2699, 0.7908, 0.5445], ["Si", 0.6548, 0.188, 0.6209], ["Ge", 0.0764, 0.2434, 0.8563], ["O", 0.0142, 0.4537, 0.9154], ["O", 0.6028, 0.8982, 0.9311], ["Si", 0.3721, 0.8462, 0.4687], ["O", 0.0299, 0.8723, 0.4908], ["Ge", 0.1453, 0.1511, 0.4603], ["O", 0.0451, 0.4343, 0.505], ["O", 0.0464, 0.6111, 0.9811], ["Si", 0.5253, 0.346, 0.561], ["O", 0.9045, 0.9424, 0.4269], ["O", 0.4042, 0.824, 0.7631], ["O", 0.3276, 0.0309, 0.6347], ["Ge", 0.6481, 0.0366, 0.6921], ["O", 0.1079, 0.4762, 0.574], ["Si", 0.2975, 0.0385, 0.6782], ["O", 0.0043, 0.7123, 0.9131], ["Ge", 0.9008, 0.2844, 0.664], ["O", 0.0146, 0.1582, 0.8921], ["O", 0.1927, 0.2906, 0.5409], ["Ge", 0.7549, 0.7363, 0.5375], ["O", 0.5644, 0.2811, 0.6012], ["O", 0.9896, 0.644, 0.4844], ["O", 0.715, 0.7126, 0.4897], ["O", 0.8026, 0.3098, 0.8889], ["Ge", 0.8557, 0.4085, 0.8545], ["O", 0.7573, 0.4292, 0.8163], ["O", 0.3794, 0.3588, 0.9817], ["O", 0.9234, 0.4659, 0.4383], ["O", 0.1414, 0.0659, 0.4193], ["O", 0.8647, 0.3373, 0.9736], ["O", 0.3235, 0.1687, 0.6972], ["O", 0.5112, 0.1493, 0.7358], ["Si", 0.9135, 0.4887, 0.7227], ["Ge", 0.0053, 0.8515, 0.9356], ["O", 0.373, 0.6422, 0.959], ["Si", 0.7304, 0.005, 0.8243], ["O", 0.4953, 0.567, 0.5021], ["O", 0.3617, 0.9506, 0.9006], ["O", 0.4788, 0.7655, 0.8759], ["Ge", 0.7116, 0.5382, 0.7849], ["O", 0.317, 0.8765, 0.5108], ["Ge", 0.9742, 0.584, 0.9384], ["O", 0.2737, 0.8699, 0.5831], ["O", 0.8071, 0.9262, 0.7941], ["O", 0.3109, 0.138, 0.7717], ["O", 0.1532, 0.5559, 0.4155], ["O", 0.8568, 0.5529, 0.8709], ["O", 0.6974, 0.0892, 0.5904], ["Si", 0.7585, 0.4703, 0.5429], ["O", 0.7407, 0.1237, 0.7213], ["O", 0.2584, 0.731, 0.8941], ["O", 0.3007, 0.7328, 0.4548], ["O", 0.9805, 0.3441, 0.8342], ["O", 0.6563, 0.1015, 0.8007], ["O", 0.585, 0.122, 0.6567], ["O", 0.9365, 0.5671, 0.6855], ["O", 0.7948, 0.536, 0.7434], ["Ge", 0.2707, 0.8286, 0.7882], ["O", 0.9914, 0.3704, 0.6357], ["O", 0.8137, 0.7878, 0.7268], ["O", 0.4601, 0.1389, 0.9599], ["O", 0.9802, 0.1573, 0.673], ["Ge", 0.9368, 0.9817, 0.4737], ["O", 0.3045, 0.8615, 0.8345], ["O", 0.9279, 0.7982, 0.6605], ["O", 0.1388, 0.7369, 0.5375], ["O", 0.1329, 0.9235, 0.9471], ["O", 0.2713, 0.4967, 0.519], ["Si", 0.0172, 0.7508, 0.5136], ["O", 0.6196, 0.07, 0.4328], ["Si", 0.9475, 0.5061, 0.4812], ["O", 0.4467, 0.2601, 0.5343], ["O", 0.4821, 0.3645, 0.8285], ["O", 0.1784, 0.3237, 0.8831], ["Ge", 0.6862, 0.0826, 0.4793], ["O", 0.0523, 0.7583, 0.7222], ["O", 0.7133, 0.6892, 0.7979], ["Ge", 0.317, 0.6044, 0.9154], ["Ge", 0.6189, 0.9891, 0.561], ["Ge", 0.508, 0.3898, 0.7805], ["Ge", 0.9733, 0.4601, 0.5959], ["O", 0.6224, 0.4947, 0.8891], ["Ge", 0.7905, 0.2688, 0.937], ["Si", 0.5286, 0.2133, 0.925], ["O", 0.8199, 0.0793, 0.8505], ["O", 0.0119, 0.1123, 0.4839], ["O", 0.5882, 0.0565, 0.5173], ["O", 0.1143, 0.2876, 0.9572], ["Si", 0.1363, 0.3802, 0.9237], ["O", 0.5105, 0.8091, 0.4764], ["O", 0.8187, 0.1139, 0.9355], ["O", 0.9052, 0.7598, 0.5426], ["O", 0.4133, 0.8953, 0.9726], ["O", 0.7093, 0.9147, 0.6678], ["O", 0.7187, 0.6004, 0.5591], ["Si", 0.3932, 0.5537, 0.5346], ["O", 0.0266, 0.5204, 0.7507], ["O", 0.8514, 0.407, 0.5719], ["O", 0.8152, 0.5637, 0.9441], ["O", 0.7961, 0.9817, 0.4948], ["O", 0.6398, 0.2783, 0.946], ["O", 0.1508, 0.3005, 0.4544], ["O", 0.2254, 0.4899, 0.9352], ["O", 0.5854, 0.9473, 0.7295], ["O", 0.6039, 0.6196, 0.4286], ["O", 0.449, 0.4666, 0.5672], ["Si", 0.3488, 0.8293, 0.8768], ["Ge", 0.6807, 0.7785, 0.6888], ["Si", 0.0426, 0.0747, 0.7038], ["O", 0.4116, 0.4308, 0.4321], ["O", 0.7275, 0.7356, 0.8884], ["Ge", 0.6476, 0.1726, 0.7578], ["O", 0.537, 0.7507, 0.7042], ["O", 0.5497, 0.0968, 0.9002], ["O", 0.9331, 0.6063, 0.608], ["Ge", 0.7367, 0.5902, 0.9008], ["O", 0.4548, 0.3136, 0.9032], ["O", 0.9519, 0.9676, 0.7131], ["O", 0.1297, 0.1434, 0.8235]]}, "definitions": "The barrier for holes is the channel's valence edge less the insulator's, and that for electrons is the insulator's conduction edge less the channel's. By our own rule, the glass's valence edge passes over one filled level for every 20 anions, which in oxides usually puts it 0.2 to 0.7 eV under the highest, and with nitrogen can put it further. Its conduction edge passes over up to as many empty levels that are spread over fewer than ten atoms.", "run_times": ["r²SCAN and HSE06 on the channel's crystal in our DFT code (8 atoms): 85 s on 16 vCPUs (Intel Xeon).", "melt, quench and vibrations of the glass with PET-MAD, 6 runs (114 atoms): 2,387 to 2,602 s each on 4 vCPUs (AMD EPYC).", "r²SCAN relaxation of the glass in our DFT code, 6 runs (114 atoms): 89 to 183 s each on 16 vCPUs (AMD EPYC).", "levels of the glass in our DFT code, once with HSE06 and twice with dielectric-dependent PBE0, 6 runs (114 atoms): 333 to 648 s each on 16 vCPUs (AMD EPYC, Intel Xeon).", "melt and quench of the insulator on the channel with PET-MAD, 10 runs (250 atoms): 552 to 1,402 s each on 16 vCPUs (AMD EPYC, Intel Xeon).", "r²SCAN relaxation of the stack in our DFT code, 10 runs (250 atoms): 183 to 665 s each on 16 vCPUs (AMD EPYC, Intel Xeon)."]}